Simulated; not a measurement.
{"formula": "InSbF4", "space_group": "P2_1/c", "property": "Mössbauer parameters", "of": {"nucleus": "121Sb"}, "method": {"name": "r²SCAN+rVV10", "program": "dft", "known_error": "In our tests its isomer shifts missed 16 measured ones by 0.5 mm/s on average, and its quadrupole couplings missed 83 measured ones of various elements, three of them Sb's, by 10% in the median."}, "notes": ["The parameters are for atoms at rest. Velocities are for the γ ray of 37.13 keV. The coupling is eQVzz, for the ground level's tabulated quadrupole moment Q of −543 mb (Stone, IAEA, INDC(NDS)-0833, 2021).", "The isomer shift is against InSb, from the density at the nucleus by a straight line that is fitted to the measured shifts of 16 sites. In our tests that line put InSb itself at +0.47 mm/s, and not at zero. How well it ranks similar crystals hasn't been tested.", "Spin–orbit coupling is left out, which can move the gradients at and beside In and Sb. In our tests it moved some heavy elements' by next to nothing, and Bi's in Bi₂Se₃ by over half.", "The remaining notes are on the crystal's structure and ground state.", "The gap of a halide in r²SCAN+rVV10 is typically 25 to 35% too narrow, by our tests."], "structure": {"cell": {"a": 7.058, "b": 6.938, "c": 8.638, "beta": 97.13}, "sites": [["In", "4e", 0.1183, 0.19, 0.4168], ["Sb", "4e", 0.3941, 0.6783, 0.3119], ["F", "4e", 0.113, 0.6173, 0.3154], ["F", "4e", 0.285, 0.5589, 0.7619], ["F", "4e", 0.3375, 0.6277, 0.0886], ["F", "4e", 0.3691, 0.1673, 0.7876]], "relaxed_in": "r²SCAN+rVV10", "starting_structure": "a guess, made by putting other elements into another crystal's structure, and relaxing or resizing it with learned potentials"}, "values": {"sites": {"Sb": {"isomer_shift_mm_per_s": -6.32, "quadrupole_coupling_mm_per_s": 15.07, "Vzz_1e21_V_per_m2": -34.4, "asymmetry": 0.11, "Vzz_axis": "at 36° to its shortest bond (to F)"}}}, "ground_state": {"method": "r²SCAN+rVV10", "program": "dft", "energy_above_hull_meV_per_atom": 171, "magnetic_order": "none"}, "notes_on_the_results": {"notes": ["By Löwdin's projections, Sb's valence shell holds 1.74 s and 1.54 p electrons, of which the p orbital along the axis of Vzz holds 0.68 electrons, and the two across it 0.43 each on average. These counts move charge from anions to cations, so they compare only between sites with like neighbours, and to about 0.03 electron. In our tests such counts followed large changes of a gradient, but not always those of about 10%. In a few test crystals an s electron was worth about −19 mm/s of shift, and a p electron +1."]}, "run_times": {"this_property": ["r²SCAN+rVV10 single point with electric field gradients (24 atoms, 112 k-points): 14 s on 16 vCPUs (Intel Xeon).", "r²SCAN+rVV10 single point (24 atoms, 112 k-points): 20 s on 16 vCPUs (AMD EPYC).", "Together these used 9.1 vCPU-minutes."]}}